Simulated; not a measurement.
{"formula": "BaZnOS", "space_group": "Cmcm", "property": "lattice thermal conductivity", "of": {"temperature_K": 600}, "method": {"name": "the phonons' Boltzmann equation with three-phonon, four-phonon and isotope scattering, and wave-like tunnelling between branches, on forces from r²SCAN", "program": "The DFT code, phono3py 4.13 and FourPhonon 1.3, with our own scripts for the force constants", "known_error": "In our test of r²SCAN near 300 K on 7 crystals with such strongly damped phonons, it was typically a factor of 1.4 from the measured value, and mostly too low."}, "notes": ["The conductivity is a mean over directions, for the perfect lattice as it is at 0 K, whether or not that survives to this temperature.", "The force constants were fitted to the forces in 140 randomly displaced supercells, with Born charges found by perturbation theory with r²SCAN.", "The strongest bonds set the cubic forces' share, which says little of a loosely held atom.", "The carriers' medians are weighted by the heat that each mode carries, and that of the free path needn't be the product of the other two. These medians follow whichever modes still carry the heat, so more scattering can raise them.", "Branches are counted from the lowest at each wavevector.", "The phonons' mesh has 1,350 wavevectors, and a listed mode's share of the heat is that of all its equivalent wavevectors together. The modes nearest Γ also stand for the longer waves that the mesh misses, so their shares, and those of the lowest frequencies, depend on the mesh. The four-phonon rates are sampled at random, so the lifetime and share of a mode that is scattered mostly that way can be far off.", "Tunnelling between branches is in the conductivity, and is left out of the shares of the heat and of the medians.", "The grains' walls are taken to scatter every phonon. The values by axis within one grain have the bulk crystal's tunnelling.", "Wavevectors q are in the reciprocal axes of the conventional cell. After ≡ comes the shortest equivalent one.", "The remaining notes are on the crystal's structure and ground state.", "The gap in r²SCAN is typically 20 to 30% too narrow, by our tests."], "caution": "Some of these results are doubtful; see the notes after them.", "structure": {"cell": {"a": 3.954, "b": 12.904, "c": 6.124}, "sites": [["Ba", "4c", 0, 0.3926, 0.25], ["Zn", "4c", 0, 0.0971, 0.25], ["O", "4a", 0, 0, 0], ["S", "4c", 0, 0.6918, 0.25]], "relaxed_in": "r²SCAN", "starting_structure": "a measured one from the Crystallography Open Database"}, "values": {"conductivity_W_per_m_K": 1.7, "conductivity_by_axis_W_per_m_K": {"a": 1.7, "b": 1.3, "c": 2.0}, "isotopically_pure_conductivity_W_per_m_K": 1.7, "conductivity_in_100_nm_grains_W_per_m_K": 1.3, "conductivity_by_axis_within_one_100_nm_grain_W_per_m_K": {"a": 1.4, "b": 0.96, "c": 1.7}, "frequency_below_which_heat_is_carried_in_100_nm_grains_cm-1": {"50%": 57, "90%": 222}, "percent_of_heat_by_the_lowest_three_branches_in_100_nm_grains": 70, "lattice_thermal_diffusivity_mm2_per_s": 0.81, "isochoric_heat_capacity_MJ_per_m3_K": 2.06, "heat_carriers": {"median_free_path_nm": 12, "median_speed_km_per_s": 2.4, "median_lifetime_ps": 4.8, "percent_of_heat_capacity_that_carries_half_the_heat": 0.94}, "frequency_below_which_heat_is_carried_cm-1": {"50%": 47, "90%": 181}, "percent_of_heat_by_frequency_cm-1": {"0 to 50": 54, "50 to 100": 28, "100 to 150": 7, "150 to 200": 3, "200 to 250": 2, "250 to 300": 2, "over 300": 5}, "percent_of_heat_by_branch": {"1": 27, "2": 27, "3": 23, "4": 2, "5": 2, "6": 1, "7 to 24": 18}, "modes_that_carry_the_most_heat": [{"branch": 3, "at": "q = (0, 1/5, 0)", "equivalent_wavevectors": 2, "frequency_cm-1": 22, "speed_km_per_s": 4.3, "lifetime_ps": 41, "percent_of_heat": 3.4}, {"branch": 2, "at": "q = (1/15, 1/5, 0)", "equivalent_wavevectors": 4, "frequency_cm-1": 18, "speed_km_per_s": 2.4, "lifetime_ps": 70, "percent_of_heat": 3.3}, {"branch": 3, "at": "q = (0, 1/5, 1/9)", "equivalent_wavevectors": 4, "frequency_cm-1": 37, "speed_km_per_s": 4.6, "lifetime_ps": 13, "percent_of_heat": 2.5}, {"branch": 1, "at": "q = (0, 1/5, 0)", "equivalent_wavevectors": 2, "frequency_cm-1": 12, "speed_km_per_s": 2.3, "lifetime_ps": 97, "percent_of_heat": 2.3}, {"branch": 3, "at": "q = (1/15, 0, 0)", "equivalent_wavevectors": 2, "frequency_cm-1": 28, "speed_km_per_s": 4.9, "lifetime_ps": 18, "percent_of_heat": 2.2}, {"branch": 1, "at": "q = (1/15, 1/5, 1/9)", "equivalent_wavevectors": 8, "frequency_cm-1": 23, "speed_km_per_s": 2.3, "lifetime_ps": 26, "percent_of_heat": 2.1}, {"branch": 3, "at": "q = (0, 0, 1/9)", "equivalent_wavevectors": 2, "frequency_cm-1": 31, "speed_km_per_s": 5.0, "lifetime_ps": 14, "percent_of_heat": 2.0}, {"branch": 1, "at": "q = (0, 0, 1/9)", "equivalent_wavevectors": 2, "frequency_cm-1": 14, "speed_km_per_s": 2.4, "lifetime_ps": 60, "percent_of_heat": 1.9}], "heat_capacity_weighted_anharmonic_linewidth_percent_of_frequency": 7.8, "cubic_forces_at_classical_thermal_displacements_percent_of_harmonic": 29, "four_phonon_percent_of_heat_carrying_phonons_scattering": 17, "tunnelling_percent_of_conductivity": 14}, "ground_state": {"method": "r²SCAN", "program": "dft", "energy_above_hull_meV_per_atom": 0, "magnetic_order": "none"}, "notes_on_the_results": {"notes": ["The conductivity would be 20% higher without four-phonon scattering, and unchanged in the relaxation-time approximation.", "Our own correction for the longest sound waves, which phono3py's mesh samples poorly, gives 11% of the conductivity.", "Tunnelling isn't calculated again for the mean values without four-phonon scattering, with one isotope of each element and in grains, but is held at 0.23 W/(m K).", "By the fitted force constants, the lowest optical mode at Γ is 69 cm⁻¹, moving the atoms mostly along a, with 97% of its kinetic energy on Ba; and the lowest mode of the waves that double the cell, at the zone-boundary point q = (1, 0, 0) ≡ (0, 1, 0), is 40 cm⁻¹, moving the atoms mostly along c, with 48% of its kinetic energy on Ba, 35% on Zn and 14% on O.", "At 600 K its phonons are strongly damped. Heat then also shifts their frequencies, which is left out, and can change the value by a third or more.", "A separate calculation of its harmonic spectrum, by frozen waves, found no imaginary mode at its own wavevectors."]}, "run_times": {"this_property": ["Drawing of randomly displaced supercells: 1 s on 4 vCPUs (AMD EPYC).", "r²SCAN single point, 142 runs: from 7 s (24 atoms, 4 k-points) to 30 s (40 atoms, 2×2×2 k-mesh) on 4 vCPUs (AMD EPYC), summing to 36 min.", "r²SCAN single point, 2 runs (40 atoms, 10 k-points): 8 to 12 s each on 16 vCPUs (AMD EPYC).", "r²SCAN DFPT permittivity and Born charges with their ground state (8 atoms, 120 k-points, further k-points of its own for the field's response): 15 s on 16 vCPUs (AMD EPYC).", "phono3py and FourPhonon, phonon Boltzmann transport with three-phonon scattering and randomly sampled four-phonon processes, after a fit of force constants to given forces (8 atoms, 1,350 three-phonon q-points): 5.1 min on 16 vCPUs (AMD EPYC).", "Together these used 3.9 vCPU-hours."]}}